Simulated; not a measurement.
{"material": "amorphous Ti₀.₆Ga₀.₄O₁.₃₁N₀.₃₃ on 4H-SiC", "family": "amorphous insulators on GaN and silicon carbide", "design": {"channel": "4H-SiC", "host": "Ti", "guest": "Ga", "share": 0.4, "nitrogen": 0.2}, "what": "one cell of amorphous Ti₀.₆Ga₀.₄O₁.₃₁N₀.₃₃", "formula": "Ga17Ti26N15O55", "method": "Quenched from the melt with the learned potential PET-MAD, which also gave the vibrations, and relaxed with its cell in r²SCAN (our DFT code). The gap with vibrations is from one snapshot, so its difference from the gap at rest is noisy. A gap is at Γ. It passes over one filled level for every 20 anions, and up to as many empty ones that are spread over fewer than ten atoms. The optical permittivity is from r²SCAN in VASP.", "check_against_measurements": {"summary": "Barriers for holes were compared with 18 photoemission values from three groups, mostly of simple oxides on GaN. A change of insulator within one group's values was 0.63 eV off, against 1.03 eV for predicting no change, but among the metal oxides alone it was hardly better than predicting no change. Barriers for electrons failed the same check (1.6 eV off, no better than no change), and oxynitrides, the interface's own dipole and the other properties are unchecked.", "properties": {"barrier for holes": {"bar": "missed, with an error in a change of 0.63 eV, where 0.5 was allowed and predicting no change gives 1.03", "least_change_taken_as_resolved": "0.65 eV"}}, "failed": {"barrier for electrons": "an error in a change of 1.63 eV, against a bar of 0.50 and 1.60 for predicting no change"}}, "known_limit": "Against 12 measured cases on GaN and SiC, ten of this method's conduction edges were within about 0.8 eV, as often high as low. MgO's was about 3 eV too low, and that of an oxide of Al and Ti 1.5 eV too high. So a change in the barrier for electrons between insulators was no better than predicting none.", "caveats": ["By our own rule, a cell is partly crystallised if its cations' strongest Bragg peak is over half a perfect crystal's. Glassy ones have 0.15 to 0.4 of it, and some lie between.", "The hybrid's gaps of these glasses can miss those of real films by about 2 eV either way. Silica's is 9.9 eV against a measured 8.9 (Afanas'ev and Stesmans, 2000), and MgO's barriers on GaN are 2.3 eV for holes and 0.1 for electrons, against a measured 1.2 and 2.8 (Supardan and colleagues, 2019)."], "quench_ps": 14.4, "partly_crystallised": false, "density_g_cm3": 4.108, "optical_permittivity_zz": 4.912, "gap_ev": {"r2scan": 2.645, "hse06": 3.709, "dielectric_dependent_pbe0": 4.056, "dielectric_dependent_pbe0_with_vibrations": 4.056}, "cations": {"Ga": {"anions_around": 4.0, "median_bond_angstrom": 1.89}, "Ti": {"anions_around": 5.308, "median_bond_angstrom": 1.947}}, "largest_force_left_ev_angstrom": 0.053, "structure_from_learned_potential": {"lattice_angstrom": [[11.252, 0.0, 0.0], [0.0, 11.252, 0.0], [0.0, 0.0, 11.252]], "sites_fractional": [["Ga", 0.4496, 0.5811, 0.6187], ["O", 0.5324, 0.2365, 0.5481], ["O", 0.4976, 0.8634, 0.5265], ["O", 0.3701, 0.4671, 0.1137], ["O", 0.2515, 0.2635, 0.5642], ["Ga", 0.2037, 0.1192, 0.619], ["Ga", 0.4018, 0.3168, 0.5054], ["O", 0.5428, 0.2952, 0.1185], ["O", 0.0726, 0.0631, 0.5418], ["O", 0.1181, 0.1276, 0.7599], ["O", 0.4873, 0.7201, 0.2718], ["Ti", 0.6878, 0.2381, 0.5491], ["Ti", 0.3653, 0.8645, 0.6211], ["O", 0.1294, 0.5338, 0.546], ["O", 0.2679, 0.9103, 0.113], ["N", 0.4013, 0.6021, 0.9193], ["Ti", 0.3894, 0.0244, 0.8329], ["Ti", 0.8819, 0.8462, 0.0318], ["O", 0.6278, 0.716, 0.8749], ["Ga", 0.3309, 0.7187, 0.8244], ["O", 0.0253, 0.339, 0.4129], ["O", 0.483, 0.784, 0.0509], ["Ga", 0.8533, 0.3013, 0.2498], ["Ti", 0.9119, 0.2819, 0.7364], ["O", 0.1013, 0.1233, 0.0626], ["Ti", 0.0819, 0.4528, 0.8649], ["O", 0.2131, 0.3564, 0.2363], ["O", 0.8877, 0.5477, 0.4753], ["O", 0.6832, 0.0687, 0.5105], ["O", 0.1303, 0.8732, 0.3095], ["O", 0.9141, 0.9649, 0.3986], ["Ti", 0.1654, 0.1744, 0.9164], ["Ti", 0.8446, 0.7177, 0.4972], ["O", 0.2294, 0.6721, 0.3817], ["N", 0.871, 0.7409, 0.8924], ["N", 0.8232, 0.194, 0.3746], ["Ga", 0.7252, 0.5167, 0.6582], ["Ga", 0.0922, 0.4475, 0.1556], ["O", 0.4903, 0.3876, 0.9148], ["Ti", 0.1552, 0.884, 0.0044], ["O", 0.8793, 0.034, 0.0811], ["N", 0.684, 0.9335, 0.7455], ["N", 0.3254, 0.1641, 0.1917], ["Ti", 0.3356, 0.4497, 0.9523], ["Ga", 0.0323, 0.5015, 0.4161], ["O", 0.1819, 0.7687, 0.883], ["O", 0.713, 0.9114, 0.0006], ["Ga", 0.7512, 0.7807, 0.775], ["Ti", 0.1465, 0.7231, 0.2377], ["Ti", 0.768, 0.0322, 0.3712], ["Ti", 0.9839, 0.19, 0.4428], ["O", 0.0147, 0.934, 0.9216], ["Ga", 0.0035, 0.0051, 0.7687], ["N", 0.7738, 0.4488, 0.2394], ["N", 0.4848, 0.0325, 0.9893], ["Ti", 0.1586, 0.1984, 0.2115], ["Ti", 0.5259, 0.2108, 0.9425], ["Ga", 0.6394, 0.9287, 0.5873], ["O", 0.7855, 0.2381, 0.1078], ["Ti", 0.4331, 0.6495, 0.1352], ["O", 0.2345, 0.4636, 0.7988], ["O", 0.3278, 0.0245, 0.6639], ["O", 0.3588, 0.4531, 0.581], ["O", 0.8346, 0.4383, 0.7634], ["O", 0.436, 0.3513, 0.3518], ["N", 0.6773, 0.1603, 0.9374], ["N", 0.0299, 0.5755, 0.2561], ["O", 0.2198, 0.8651, 0.5329], ["O", 0.54, 0.618, 0.4872], ["N", 0.742, 0.6633, 0.3547], ["O", 0.7032, 0.4111, 0.5269], ["N", 0.0014, 0.3, 0.165], ["O", 0.9076, 0.2338, 0.5895], ["O", 0.7163, 0.2302, 0.7044], ["O", 0.5723, 0.5481, 0.1296], ["Ti", 0.5892, 0.7344, 0.3971], ["N", 0.4282, 0.8631, 0.8009], ["Ti", 0.186, 0.6953, 0.5271], ["Ti", 0.8537, 0.5589, 0.8943], ["Ti", 0.559, 0.8571, 0.9365], ["O", 0.9458, 0.4965, 0.9963], ["O", 0.6787, 0.0285, 0.2358], ["O", 0.8307, 0.7356, 0.13], ["Ti", 0.5605, 0.5476, 0.8794], ["O", 0.2844, 0.2689, 0.9372], ["O", 0.7107, 0.4902, 0.9598], ["O", 0.0198, 0.588, 0.7995], ["O", 0.2447, 0.0236, 0.9127], ["O", 0.0083, 0.8639, 0.6932], ["O", 0.0169, 0.7545, 0.4866], ["O", 0.0576, 0.3613, 0.714], ["Ga", 0.7233, 0.0878, 0.7955], ["Ti", 0.0654, 0.9166, 0.4442], ["O", 0.2668, 0.6746, 0.1503], ["N", 0.3223, 0.6946, 0.6509], ["Ti", 0.7191, 0.0641, 0.0784], ["N", 0.782, 0.678, 0.6436], ["Ga", 0.3713, 0.0328, 0.1086], ["O", 0.0939, 0.1205, 0.3314], ["Ga", 0.7392, 0.4996, 0.3974], ["Ga", 0.0242, 0.7553, 0.8149], ["Ti", 0.3869, 0.3243, 0.2071], ["Ga", 0.8571, 0.6102, 0.2281], ["N", 0.5711, 0.5311, 0.7218], ["O", 0.0496, 0.8004, 0.1001], ["O", 0.0122, 0.28, 0.9127], ["O", 0.8881, 0.1156, 0.7994], ["Ga", 0.2039, 0.4144, 0.6379], ["O", 0.4705, 0.1612, 0.7973], ["O", 0.1653, 0.4683, 0.009], ["Ti", 0.6561, 0.4192, 0.1065], ["Ti", 0.9423, 0.2022, 0.0478], ["O", 0.7193, 0.8483, 0.4654]]}, "structure_after_r2scan": {"lattice_angstrom": [[11.397, -0.143, -0.1], [-0.143, 10.813, 0.198], [-0.1, 0.198, 11.552]], "sites_fractional": [["Ga", 0.4455, 0.5951, 0.6131], ["O", 0.5064, 0.2338, 0.564], ["O", 0.4794, 0.9114, 0.5384], ["O", 0.3804, 0.4529, 0.1092], ["O", 0.2368, 0.2693, 0.5648], ["Ga", 0.1894, 0.1239, 0.6325], ["Ga", 0.3866, 0.3225, 0.5035], ["O", 0.5515, 0.2838, 0.1244], ["O", 0.0483, 0.0757, 0.5657], ["O", 0.1267, 0.129, 0.7783], ["O", 0.4865, 0.72, 0.267], ["Ti", 0.6588, 0.2509, 0.5582], ["Ti", 0.3563, 0.8853, 0.6234], ["O", 0.1317, 0.5408, 0.548], ["O", 0.2581, 0.8777, 0.1227], ["N", 0.3997, 0.595, 0.9055], ["Ti", 0.3878, 0.0236, 0.8436], ["Ti", 0.8809, 0.8417, 0.0198], ["O", 0.6309, 0.7155, 0.8642], ["Ga", 0.3267, 0.7198, 0.8183], ["O", 0.0366, 0.3489, 0.4078], ["O", 0.4902, 0.7661, 0.0458], ["Ga", 0.8724, 0.2975, 0.2467], ["Ti", 0.8883, 0.2993, 0.7088], ["O", 0.1086, 0.107, 0.0816], ["Ti", 0.0783, 0.4443, 0.8714], ["O", 0.227, 0.3448, 0.238], ["O", 0.8951, 0.5556, 0.4732], ["O", 0.6838, 0.0931, 0.4959], ["O", 0.1111, 0.8776, 0.3025], ["O", 0.8988, 0.9188, 0.4212], ["Ti", 0.1702, 0.1641, 0.9328], ["Ti", 0.8523, 0.7406, 0.4859], ["O", 0.2328, 0.6893, 0.378], ["N", 0.8697, 0.7387, 0.8806], ["N", 0.8602, 0.1659, 0.3542], ["Ga", 0.7103, 0.5381, 0.6443], ["Ga", 0.1133, 0.45, 0.1621], ["O", 0.4902, 0.382, 0.9171], ["Ti", 0.149, 0.8737, 0.9984], ["O", 0.8856, 0.0218, 0.0807], ["N", 0.6872, 0.9443, 0.7326], ["N", 0.3265, 0.1421, 0.2024], ["Ti", 0.3361, 0.44, 0.9518], ["Ga", 0.0381, 0.517, 0.4157], ["O", 0.179, 0.7658, 0.8778], ["O", 0.717, 0.9085, 0.9924], ["Ga", 0.7535, 0.7892, 0.7633], ["Ti", 0.164, 0.7343, 0.2285], ["Ti", 0.7692, 0.0218, 0.3711], ["Ti", 0.9861, 0.2012, 0.4554], ["O", 0.0148, 0.9398, 0.9187], ["Ga", 0.9983, 0.0165, 0.764], ["N", 0.7876, 0.4439, 0.2428], ["N", 0.4809, 0.0259, 0.9995], ["Ti", 0.1655, 0.1813, 0.2264], ["Ti", 0.531, 0.2038, 0.9512], ["Ga", 0.631, 0.9493, 0.5809], ["O", 0.8004, 0.2323, 0.1089], ["Ti", 0.4372, 0.6352, 0.1421], ["O", 0.2286, 0.439, 0.802], ["O", 0.3113, 0.0333, 0.6867], ["O", 0.3517, 0.463, 0.5759], ["O", 0.8166, 0.4545, 0.7535], ["O", 0.4359, 0.3413, 0.3544], ["N", 0.6826, 0.1581, 0.9414], ["N", 0.0418, 0.5801, 0.2536], ["O", 0.2181, 0.8895, 0.5236], ["O", 0.5424, 0.6424, 0.4912], ["N", 0.7546, 0.6722, 0.3472], ["O", 0.6852, 0.4253, 0.519], ["N", 0.0188, 0.2963, 0.1705], ["O", 0.8722, 0.2666, 0.562], ["O", 0.701, 0.2415, 0.7061], ["O", 0.5802, 0.5372, 0.1511], ["Ti", 0.6021, 0.7341, 0.379], ["N", 0.432, 0.8658, 0.8062], ["Ti", 0.188, 0.7074, 0.5205], ["Ti", 0.8442, 0.5521, 0.8901], ["Ti", 0.562, 0.8494, 0.9348], ["O", 0.9397, 0.476, 0.9817], ["O", 0.6897, 0.0167, 0.234], ["O", 0.8288, 0.722, 0.1139], ["Ti", 0.5561, 0.5439, 0.8692], ["O", 0.2961, 0.2535, 0.957], ["O", 0.7029, 0.4911, 0.9633], ["O", 0.0216, 0.5814, 0.7982], ["O", 0.2509, 0.0118, 0.936], ["O", 0.0054, 0.8705, 0.6943], ["O", 0.0304, 0.7546, 0.4914], ["O", 0.0392, 0.3569, 0.7129], ["Ga", 0.7209, 0.0954, 0.7987], ["Ti", 0.0689, 0.9307, 0.4355], ["O", 0.2744, 0.6456, 0.1609], ["N", 0.3193, 0.7057, 0.6491], ["Ti", 0.7293, 0.0603, 0.0801], ["N", 0.7812, 0.699, 0.626], ["Ga", 0.3618, 0.0122, 0.1095], ["O", 0.1019, 0.1083, 0.3589], ["Ga", 0.7574, 0.4998, 0.3945], ["Ga", 0.0219, 0.7512, 0.8067], ["Ti", 0.3956, 0.3082, 0.21], ["Ga", 0.8725, 0.6103, 0.2244], ["N", 0.5635, 0.5348, 0.7145], ["O", 0.0477, 0.7867, 0.0922], ["O", 0.0312, 0.2685, 0.9306], ["O", 0.8858, 0.133, 0.7806], ["Ga", 0.1992, 0.4181, 0.6424], ["O", 0.4793, 0.1583, 0.8075], ["O", 0.1686, 0.4686, 0.0089], ["Ti", 0.6636, 0.4149, 0.1127], ["Ti", 0.9579, 0.1958, 0.0581], ["O", 0.6894, 0.8636, 0.455]]}, "run_times": ["r²SCAN and HSE06 on the channel's crystal in our DFT code (8 atoms): 8 s on 16 vCPUs (Intel Xeon).", "melt, quench and vibrations of the glass with PET-MAD, 6 runs (113 atoms): 3,117 to 3,287 s each on 4 vCPUs (AMD EPYC).", "r²SCAN relaxation of the glass in our DFT code, 6 runs (113 atoms): 217 to 838 s each on 16 vCPUs (AMD EPYC, Intel Xeon).", "levels of the glass in our DFT code, once with HSE06 and twice with dielectric-dependent PBE0, 6 runs (113 atoms): 338 to 875 s each on 16 vCPUs (AMD EPYC, Intel Xeon).", "melt and quench of the insulator on the channel with PET-MAD, 10 runs (284 atoms): 947 to 1,923 s each on 16 vCPUs (AMD EPYC).", "r²SCAN relaxation of the stack in our DFT code, 10 runs (380 atoms): 244 to 618 s each on 16 vCPUs (Intel Xeon)."]}